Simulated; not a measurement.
{"formula": "Rb2AgBr3", "space_group": "Pnma", "property": "orbital make-up of the electronic states", "method": {"name": "r²SCAN+rVV10, with Löwdin's projections of the states", "program": "our DFT code", "known_error": "In our tests on 61 crystals, our DFT code and VASP agreed within 0.05 eV on a centre and 1 point on a share nine times in ten, but another choice of orbitals often changes a share by 10 to 60% of itself, and typically moves a centre by 0.1 eV, or by 0.3 for an early metal's d and 0.7 for a metal's p."}, "notes": ["Our DFT code projects the states on free atoms' orbitals, made orthogonal by Löwdin's method, and our own script averages over energy, so counts and shares are approximate.", "A shell's centre is the mean energy of the middle 80% of its filled states, over all its element's atoms, and its marks are the means around their 10% and 90% points. Its count includes its share of the bonds, so a formally empty shell has one too.", "Energies are from the valence-band top, and states are counted down to −12 eV, or −17 for Rb 4p and Br 4p. A shell may have gaps between its marks, so its centre is a mean and needn't be a level. Weight in a distant band can pull a mark far out, and the centre too.", "The shares of the highest filled and the lowest empty state are means over any states that are degenerate with them. Those within 0.3 eV can differ, since a flatter band nearby can outweigh that state.", "These states are calculated without spin–orbit coupling, which would split Br 4p and Rb 4p.", "The remaining notes are on the crystal's structure and ground state.", "r²SCAN+rVV10 puts Cu's and Ag's filled d levels too high, so such a compound's gap is typically 1 to 2 eV too narrow, and can close."], "caution": "Some of these results are doubtful; see the notes after them.", "structure": {"cell": {"a": 9.474, "b": 4.627, "c": 18.512}, "sites": [["Rb", "4c", 0.073, 0.25, 0.2116], ["Rb", "4c", 0.248, 0.25, 0.9591], ["Ag", "4c", 0.1281, 0.25, 0.6348], ["Br", "4c", 0.0036, 0.25, 0.4009], ["Br", "4c", 0.1936, 0.25, 0.7767], ["Br", "4c", 0.3846, 0.25, 0.5722]], "relaxed_in": "r²SCAN+rVV10", "starting_structure": "a calculated one from the Materials Project"}, "values": {"filled_shells": {"Rb 4p": {"electrons_per_atom": 6.0, "centre_eV": -9.51, "lower_mark_eV": -9.6, "upper_mark_eV": -9.4}, "Ag 4d": {"electrons_per_atom": 9.9, "centre_eV": -1.94, "lower_mark_eV": -3.0, "upper_mark_eV": -0.3}, "Br 4p": {"electrons_per_atom": 5.7, "centre_eV": -1.53, "lower_mark_eV": -3.0, "upper_mark_eV": -0.3}}, "shares_within_0.3_eV_of_the_valence_band_top_percent": {"Br 4p": 63, "Ag 4d": 35, "the rest": 2}, "shares_within_0.3_eV_of_the_conduction_band_bottom_percent": {"Br 4p": 9, "the rest": 91}, "shares_of_the_highest_filled_state_percent": {"Br 4p": 67, "Ag 4d": 32, "the rest": 1}, "shares_of_the_lowest_empty_state_percent": {"Br 4p": 5, "the rest": 94}}, "ground_state": {"method": "r²SCAN+rVV10", "program": "our DFT code", "energy_above_hull_meV_per_atom": 0, "magnetic_order": "none"}, "notes_on_the_results": {"notes": ["The highest energy at which Rb 4p holds most of the states is −9.33 eV, and the next band begins 5.95 eV above that.", "The rest of the states lies in shells that aren't named, such as most elements' outer s, or in no orbital, as between the atoms. At the conduction-band bottom it is so large that the named shells are a poor description. Most metals' empty p shells aren't projected on, so their neighbours' counts and shares take in part of that weight."]}, "run_times": {"this_property": ["Our DFT code, r²SCAN+rVV10 single point with density of states (24 atoms, 54 k-points, 216-point k-mesh for the density of states): 68 s on 16 vCPUs (AMD EPYC)."]}}